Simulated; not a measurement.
{"formula": "AgMgGaF6", "space_group": "P-31c", "property": "point defect", "of": {"defect": "Al on Mg's site"}, "method": {"name": "r²SCAN supercell at one k-point, searched from several starting structures in PBEsol, corrected for its size, and set against HSE06's band edges", "program": "VASP 6.6.1, with our DFT code for the band edges and the permittivity, and pydefect 0.10.1 for the correction"}, "notes": ["Charges from +1 to −1 were calculated, in a supercell of 72 atoms whose images lie 10.3 Å apart. There, at one mean-value k-point, away from Γ, VASP relaxed nine defect structures with PBEsol, and then, with r²SCAN, the best at each charge that the defect held. A relaxation stops, often at its first step in the second functional, once it is predicted to gain under 4 meV more in the first or 8 meV in the second, and that gain is counted. One that runs out of steps may have up to 50 meV left. The size correction (after Kumagai and Oba) uses a static permittivity of 5.6.", "Only the nearest neighbours are listed, so longer bonds may be left out.", "The remaining notes are on the crystal's structure and ground state.", "r²SCAN puts Cu's and Ag's filled d levels too high, so such a compound's gap is typically 1 to 2 eV too narrow, and can close."], "caution": "Some of these results are doubtful; see the notes after them.", "values": {"stable_charges": null, "transition_levels": null, "formation_energy_with_fermi_level_at_valence_band_top_eV": null, "formation_energy_with_fermi_level_in_mid_gap_eV": null}, "structure": {"cell": {"a": 5.202, "c": 10.284}, "sites": [["Ag", "2b", 0, 0, 0], ["Mg", "2c", "1/3", "2/3", 0.25], ["Ga", "2d", "2/3", "1/3", 0.25], ["F", "12i", 0.0132, 0.3806, 0.6482]], "relaxed_in": "r²SCAN", "starting_structure": "a calculated one from the Alexandria database"}, "ground_state": {"method": "r²SCAN", "program": "our DFT code", "energy_above_hull_meV_per_atom": 28, "magnetic_order": "none"}, "notes_on_the_results": {"notes": ["The band edges are HSE06's, by our DFT code, 4.6 eV apart. Aligned by the mean electrostatic potential, HSE06's valence-band top lies 1.13 eV below r²SCAN's, and its conduction-band bottom 0.55 eV above r²SCAN's, whose gap is 2.88 eV with the supercell's settings. Unless it is said below, a deep level stays put while those edges move, so its depth changes by that edge's shift.", "The defect's levels aren't settled, since at a charge of −1 the whole cell rearranged. Started from the same rearrangement, the perfect supercell gains nothing that matters in PBEsol, so the rearrangement is the defect's own, and reaches too far for this cell.", "The study goes on without counting those runs of the defect, so none of the numbers below is settled. That leaves no calculated state at a charge of −1, though one there may be stable. It may lie far lower, so any formation energy below may be far too high, and any charge beyond those that were calculated is a guess. As the Fermi level rises through the gap, the defect's charge goes from +1 to 0. (+1/0) lies 3.51 eV above the valence-band top and 1.05 eV below the conduction-band bottom: its electron traps itself on a single Ga (one with 6 F neighbours). That comes from the closed shell's own orbital, counted from the band edge, which avoids the self-interaction that spreads such a carrier. This level moves with that edge, so HSE06's shift is no part of its depth. In our tests an electron that spreads this far over its neighbours came out up to 1 eV deeper than in HSE06, where that charge often wasn't stable.", "At a charge of +1, it has 6 F at 1.83 Å, where Mg had 6 F at 1.99 Å. At a charge of 0 the defect has the trapped electron. 51% of its orbital is on one Ga, with 27% in all on four F nearby. The Ga's 6 bonds to F, of 1.89 to 1.98 Å, lengthen by between 0.11 and 0.32 Å.", "Formation energy, not settled: 1.55 eV with the Fermi level in mid-gap (−0.72 eV at the valence-band top and 2.78 eV at the conduction-band bottom), under the conditions of growth that favour the defect most, with chemical potentials, counted from the elements at 0 K, of −8.08 eV for Al and −6.57 eV for Mg, in equilibrium with solid GaF₃ from the Materials Project, solid Ag₂MgGaF₇ (structure by analogy), solid Ag₂F from the Materials Project and solid AlF₃ from the Materials Project. Where the energy is below zero, the defect would form until it had moved the Fermi level. These energies put the crystal 28 meV per atom above its competing phases of other formulas, which is within the functional's error, so it is taken as level with them, which narrows the chemical potentials' range or fixes them.", "At a charge of 0 the defect can capture a hole from the valence-band top, which frees 3.51 eV. Its luminescence isn't settled, since its levels aren't, so these numbers are only for information. The atoms then move, by 3.3 amu^½ Å in mass-weighted distance, and give 2.06 eV to phonons, so the emission peaks at 1.45 eV. Of that relaxation, 0.48 eV is the correction for the cell's size, mostly for the ions' polarisation beyond it. The motion and its forces are only those within the cell. By the forces that set off that motion, the phonons' mean energy is 46 meV, and so the Huang–Rhys factor is 44. That makes the band 0.73 eV wide at half its height in the cold, and 0.86 eV at 300 K. The two states' parabolas cross 0.25 eV up, which is the classical barrier to capture without light. Any error in HSE06's gap passes into these energies.", "At a charge of −1 at least one starting structure didn't settle, or rearranged the whole cell, and is left out. At a charge of −1 the extra electrons spread widely from each of the search's usual starting structures that settled in PBEsol, whose conduction band lies too low. So three distorted starting structures were relaxed again at a k-point where that band lies 0.96 eV higher. The lowest structure that kept those electrons localised is the best at that charge back at the usual k-point, but its distortion reaches too far for this cell. A DX centre isn't ruled out.", "These further numbers aren't settled. A state at a charge of −1 isn't counted, since the whole cell rearranged. If it is counted, then by r²SCAN's own states, at +1 and −1, without the trapped one, (+1/−1) lies 0.89 eV below the conduction-band bottom."], "on_the_method": {"known_error": "Twenty donors' levels were 0.15 eV from measured ones on average, but the seven deeper than 0.1 eV were 0.4 off and the worst 1.4; formation energies were 0.5 eV off for Schottky and Frenkel pairs, nearly all in halides, and a like calculation of neutral oxygen vacancies was 0.8 eV off."}}, "run_times": {"this_property": ["Our DFT code, r²SCAN single point, 2 runs (18 atoms): 8 s (48 k-points) and 14 s (196 k-points) on 4 vCPUs (AMD EPYC).", "Our DFT code, HSE06 single point with band energies (18 atoms, 48 k-points, bands at 2 k-points): 78 s on 16 vCPUs (Intel Xeon).", "Our DFT code, r²SCAN single point with band energies (18 atoms, 108 k-points, bands at 4 k-points): 12 s on 4 vCPUs (AMD EPYC).", "Our DFT code, r²SCAN DFPT Γ-point phonons, permittivity and Born charges with their ground state (18 atoms, 75 k-points, further k-points of its own for the field's response): 42 s on 16 vCPUs (AMD EPYC).", "pydefect, finite-size charge corrections, 13 runs: 2 to 3 s each on 4 vCPUs, summing to 32 s.", "Its runs, timed or not, include those on the perfect crystal, and any on an element, but not those behind its hull of competing phases."]}}